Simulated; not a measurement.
{"formula": "Rb2SnBr6", "space_group": "Fm-3m", "property": "the gap in a hybrid whose share of exact exchange follows the crystal's screening", "method": {"name": "a dielectric-dependent hybrid, starting from the crystal as relaxed in r²SCAN+rVV10", "program": "dft", "run_in": "DD-r²SCANH with spin–orbit coupling", "in_general": "DD-r²SCANH is r²SCAN with a share 1/ε∞ of exact exchange at every range. Elements beyond Ni bring spin–orbit coupling, except beside some lanthanides. Zero-point motion, narrowing wide gaps by up to 1 eV, is omitted. Allowing for both, over 39 solids (Riemelmoser et al., 2026, Nat. Commun. 17, 8323) its mean error was 0.1 eV for gaps under 4.5 eV and 0.4 above. HSE06 rivals it only below 2 eV. The DFT code gives the permittivity and the levels, and our own scripts find the band edges among them.", "caveats": ["This hybrid has no fitted number, but its authors chose r²SCAN as its base by agreement with measured band gaps, and this crystal may have been among those compared."]}, "notes": ["That share is the inverse of the electronic permittivity, which by perturbation theory in r²SCAN is 3.36."], "values": {"band_gap_by_DD-r²SCANH_in_eV": 3.37, "excess_of_the_least_direct_gap_over_the_band_gap_by_DD-r²SCANH_in_eV": 0, "electronic_permittivity_by_r²SCAN": 3.36}, "structure": {"cell": {"a": 10.588}, "sites": [["Rb", "8c", 0.25, 0.25, 0.25], ["Sn", "4a", 0, 0, 0], ["Br", "24e", 0.2468, 0, 0]], "relaxed_in": "r²SCAN+rVV10", "starting_structure": "a calculated one from the Materials Project"}, "notes_on_the_results": {"notes": ["The DFT code calculated the crystal as relaxed in r²SCAN+rVV10, with no atom moved, in the dielectric-dependent hybrid DD-r²SCANH, which here is r²SCAN with 29.8% exact exchange at every range.", "Band gap in DD-r²SCANH, with spin–orbit coupling: 3.37 eV, direct, at Γ. Without the coupling the band gap is 3.48 eV."]}, "run_times": {"this_calculation": ["r²SCAN DFPT permittivity and Born charges with their ground state (9 atoms, 4×4×4 k-mesh, further k-points of its own for the field's response): 22 s on 4 vCPUs (AMD EPYC).", "r²SCAN-based global hybrid single point with band energies (9 atoms, 3×3×3 k-mesh, bands at 3 k-points): 25 s on 16 vCPUs (AMD EPYC).", "r²SCAN+SOC single point with band energies (9 atoms, 3×3×3 k-mesh, with a search for the band edges over many further k-points): 5 s on 16 vCPUs (AMD EPYC).", "r²SCAN-based global hybrid+SOC single point (9 atoms, 3×3×3 k-mesh): 96 s on 16 vCPUs (Intel Xeon).", "Together these used 35 vCPU-minutes."]}}